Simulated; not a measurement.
{"formula": "Co3Pt", "space_group": "P6_3/mmc", "property": "dilute substitutional solute", "of": {"solute": "Si"}, "method": {"name": "r²SCAN supercell, relaxed in a fixed cell and corrected for its strain", "program": "dft", "known_error": "In pure non-magnetic metals, plain r²SCAN missed 22 measured heats of solution by 0.13 eV on average and up to 0.5, 32 changes of volume by 0.6 Å³ and up to 3.8, with transition metals' the worst, and 18 bindings with a vacancy by 0.07 eV and up to 0.2, and all three heats at saturation were 0.3 to 0.7 eV too high; no compound was checked; no magnet was checked in this functional."}, "notes": ["One atom of Si took the place of one of Co or Pt in a ferromagnetic supercell of 64 atoms that repeats every 9.7 Å, and the atoms were relaxed in the fixed cell. Each of two unlike sites was calculated.", "The values leave out spin–orbit coupling.", "The remaining notes are on the crystal's structure and ground state.", "r²SCAN can give a metal moments that are too large, or that the real one lacks, and can choose the wrong order."], "structure": {"cell": {"a": 5.194, "c": 4.108}, "sites": [["Co", "6h", 0.8433, 0.6866, 0.25], ["Pt", "2c", "1/3", "2/3", 0.25]], "relaxed_in": "r²SCAN", "starting_structure": "a calculated one from the Materials Project"}, "values": {"replaces": "Co", "heat_of_solution_from_its_element_eV": -0.73, "chemical_potential_of_the_replaced_atom_for_that_heat_from_its_element_eV": -0.1, "heat_of_solution_at_saturation_eV": 0.74, "change_of_volume_Å3_per_solute_atom": 1.0}, "ground_state": {"method": "r²SCAN", "program": "dft", "energy_above_hull_meV_per_atom": 0, "magnetic_order": "ferromagnetic"}, "notes_on_the_results": {"notes": ["Its heat of solution on Co is −0.73 eV, counted from Si (space group Fd-3m), so dissolving it gives off heat. That is for the growth of the host that favours the solute most, with a chemical potential, counted from the element at 0 K, of −0.10 eV for Co, in equilibrium with solid CoPt from the Materials Project. The heat would be −0.31 eV on Pt, in the growth that favours each. So those differences needn't be site preferences. The Si prefers the site of Co to that of Pt by 0.71 eV where the host is grown poorest in Co, and the site of Co to that of Pt by 0.32 eV where it is poorest in Pt. At saturation the heat on Co is 0.74 eV, with chemical potentials, counted from the elements at 0 K, of −1.37 eV for Si and 0.00 eV for Co, in equilibrium with elemental Co and solid Pt₂Si from the Materials Project. The higher the heat at saturation, the less dissolves.", "With the Si on Co, relaxing moves the nearest atoms: 8 Co by 0.04 Å outwards on average; 4 Pt by 0.05 Å inwards. The Si ends 0.12 Å off the site, and as nearest neighbours has 4 Pt at 2.47 to 2.55 Å and 8 Co at 2.55 to 2.73 Å. By the cell's stress and the host's bulk modulus, each atom of Si would swell the crystal by 1.0 Å³, or 9% of a mean atom's volume. The Si has next to no moment. It changes the crystal's net moment by −2.34 μB.", "On Pt the Si would change the volume by −3.7 Å³, and has 12 Co at 2.55 Å.", "No site between the atoms was calculated. Each cell was relaxed again after the Si had been pushed 0.3 Å off its place, so that no symmetry could hold it. That gained no more than 0.02 eV. A lower form may still have been missed. Zero-point motion and the entropy of vibrations are left out."]}, "run_times": {"this_property": ["Choice of a supercell: 2 s on 16 vCPUs (AMD EPYC).", "r²SCAN single point (8 atoms, 1,728 k-points, spin-polarised): 2.2 min on 4 vCPUs (Intel Xeon Platinum 8259CL).", "r²SCAN single point (8 atoms, 1,728 k-points, spin-polarised): 62 s on 4 vCPUs (Intel Xeon).", "r²SCAN single point, 3 runs (spin-polarised): from 27 s (8 atoms, 1,728 k-points) to 20 min (64 atoms, 6×6×6 k-mesh) on 16 vCPUs (Intel Xeon), summing to 29 min.", "r²SCAN relaxation in a fixed cell, 6 runs (64 atoms, 3×3×3 k-mesh, spin-polarised): from 2.3 min (4 steps) to 7.0 min (5 steps) on 16 vCPUs, summing to 26 min.", "Together these used 15 vCPU-hours.", "Its runs, timed or not, include those on the perfect crystal, but not any shared ones behind its elements' energies and its competing phases."]}}